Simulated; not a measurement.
{"formula": "HfNi2B2", "space_group": "I4/mmm", "property": "orbital make-up of the electronic states", "method": {"name": "r²SCAN, with Löwdin's projections of the states", "program": "our DFT code", "known_error": "In our tests on 61 crystals, our DFT code and VASP agreed within 0.05 eV on a centre and 1 point on a share nine times in ten, but another choice of orbitals often changes a share by 10 to 60% of itself, and typically moves a centre by 0.1 eV, or by 0.3 for an early metal's d and 0.7 for a metal's p."}, "notes": ["Our DFT code projects the states on free atoms' orbitals, made orthogonal by Löwdin's method, and our own script averages over energy, so counts and shares are approximate.", "A shell's centre is the mean energy of the middle 80% of its filled states, over all its element's atoms, and its marks are the means around their 10% and 90% points. Its count includes its share of the bonds, so a formally empty shell has one too.", "Energies are from the Fermi level, and states are counted down to −12 eV, or −17 for Hf 5d and B 2p. A shell may have gaps between its marks, so its centre is a mean and needn't be a level. Weight in a distant band can pull a mark far out, and the centre too.", "Densities of states are of both spins, and are converged to about 5%, except beside narrow peaks and in dips. Those at the Fermi level are averaged over about 0.1 eV, so beside a steep edge they take in its tail.", "The rest of the states lies in shells that aren't named, such as most elements' outer s, or in no orbital, as between the atoms. Most metals' empty p shells aren't projected on, so their neighbours' counts and shares take in part of that weight.", "These states are calculated without spin–orbit coupling, which would split Hf 5d."], "structure": {"cell": {"a": 3.406, "c": 8.703}, "sites": [["Hf", "2a", 0, 0, 0], ["Ni", "4d", 0, 0.5, 0.25], ["B", "4e", 0, 0, 0.3986]], "relaxed_in": "r²SCAN", "starting_structure": "a calculated one from the Alexandria database"}, "values": {"filled_shells": {"Hf 5d": {"electrons_per_atom": 3.0, "centre_eV": -3.61, "lower_mark_eV": -8.5, "upper_mark_eV": -0.6}, "Ni 3d": {"electrons_per_atom": 8.7, "centre_eV": -2.76, "lower_mark_eV": -4.8, "upper_mark_eV": -1.1}, "B 2p": {"electrons_per_atom": 2.7, "centre_eV": -4.17, "lower_mark_eV": -7.6, "upper_mark_eV": -1.0}}, "states_at_the_fermi_level_per_eV_per_atom": 0.5, "mean_states_per_eV_per_atom_in_ranges_from_the_fermi_level": {"−1.5 to 0 eV": 0.57, "−0.3 to 0 eV": 0.51, "0 to 0.3 eV": 0.51, "0 to 1.5 eV": 0.39}, "shares_at_the_fermi_level_percent": {"Ni 3d": 54, "B 2p": 21, "Hf 5d": 20, "the rest": 5}, "states_at_the_fermi_level_per_eV_per_atom_of_its_element": {"Hf 5d": 0.5, "Ni 3d": 0.68, "B 2p": 0.26}}, "ground_state": {"method": "r²SCAN", "program": "our DFT code", "energy_above_hull_meV_per_atom": 32, "magnetic_order": "none"}, "notes_on_the_results": {"notes": ["Within 1.5 eV of the Fermi level the density of states, per eV and atom and averaged over about 0.1 eV, is highest (0.98) at the lower end of that range. Within 1.5 eV of the Fermi level it is lowest (0.22) at the upper end of that range."]}, "run_times": {"this_property": ["Our DFT code, r²SCAN single point with density of states (5 atoms, 11×11×11 k-mesh, 21×21×21 k-mesh for the density of states): 22 s on 4 vCPUs (AMD EPYC)."]}}